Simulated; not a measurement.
{"formula": "Cs3IBr", "space_group": "P2_1/m", "property": "magnetic ground state among collinear orders", "method": {"name": "r²SCAN+rVV10", "program": "dft", "known_error": "On oxides and halides that come out as metals without a U in our tests, it told rightly whether a magnet has a net moment or is an antiferromagnet in 25 of 44, and gave moments to 32 of 38 that have no magnetic order. Its competing phases and elements may have used any of our builds. Put on one zero, their energies agreed within 0.13 meV per atom in nine of ten, but about one magnetic run in fifty ended in another state."}, "notes": ["The values with spin–orbit coupling rest on a further run, with no atom moved and the spins started along c. All the others leave it out.", "The polarisation is averaged over about 0.1 eV.", "Without a U, r²SCAN+rVV10 can turn an insulating oxide or halide with moments into a metal."], "caution": "Some of these results are doubtful; see the notes after them.", "structure": {"cell": {"a": 9.24, "b": 5.044, "c": 13.94, "beta": 104.31}, "sites": [["Cs", "2e", 0.0055, 0.25, 0.3245], ["Cs", "2e", 0.2625, 0.25, 0.9926], ["Cs", "2e", 0.4848, 0.25, 0.6785], ["I", "2e", 0.7496, 0.25, 0.5031], ["Br", "2e", 0.6288, 0.25, 0.1642]], "relaxed_in": "r²SCAN+rVV10", "starting_structure": "a calculated one from the Alexandria database"}, "values": {"magnetic_order": "ferromagnetic", "kind_of_order_is_decided_in_this_method": false, "net_moment_μB_per_formula_unit": 0.31, "magnetisation_T": 0.011, "spin_polarisation_at_fermi_level_percent": 32, "with_spin_orbit": {"net_spin_moment_μB_per_formula_unit": 0.41}, "without_it_on_the_same_k_points": {"net_spin_moment_μB_per_formula_unit": 0.41}, "list_of_orders": [{"order": "parallel spins", "energy_meV_per_magnetic_atom": 0}, {"order": "no moments", "energy_meV_per_magnetic_atom": 11.7}]}, "ground_state": {"method": "r²SCAN+rVV10", "program": "dft", "energy_above_hull_meV_per_atom": 76}, "notes_on_the_results": {"notes": ["By their coarse meshes of k-points, the list's energies can be several meV off.", "The magnetic order is undecided, since no order with opposed spins was tried. The values are for parallel spins. The moment lies between the atoms. DFT often gives a metal weak moments that the real one lacks, so this one's may not be real.", "This is the lowest state found from two collinear starts. The list's distances and energies, per magnetic atom, are from rougher runs with fewer k-points, on the structure relaxed from parallel spins. With the two compared states relaxed and with the full k-points, the best other state lies 8.3 meV per magnetic atom higher. Most of the moment lies outside the spheres of the atoms that count as magnetic, so these energies aren't couplings between those atoms' spins. The atoms that count as magnetic here are 2/3 of the Cs and all of the I."]}}